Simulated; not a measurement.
{"formula": "NiAs2", "space_group": "Pa-3", "property": "orbital make-up of the electronic states", "method": {"name": "r²SCAN, with Löwdin's projections of the states", "program": "our DFT code", "known_error": "In our tests on 61 crystals, our DFT code and VASP agreed within 0.05 eV on a centre and 1 point on a share nine times in ten, but another choice of orbitals often changes a share by 10 to 60% of itself, and typically moves a centre by 0.1 eV, or by 0.3 for an early metal's d and 0.7 for a metal's p."}, "notes": ["Our DFT code projects the states on free atoms' orbitals, made orthogonal by Löwdin's method, and our own script averages over energy, so counts and shares are approximate.", "A shell's centre is the mean energy of the middle 80% of its filled states, over all its element's atoms, and its marks are the means around their 10% and 90% points. Its count includes its share of the bonds, so a formally empty shell has one too.", "Energies are from the Fermi level, and states are counted down to −12 eV, or −17 for As 4s and As 4p. A shell may have gaps between its marks, so its centre is a mean and needn't be a level. Weight in a distant band can pull a mark far out, and the centre too.", "Densities of states are of both spins, and are converged to about 5%, except beside narrow peaks and in dips. Those at the Fermi level are averaged over about 0.1 eV, so beside a steep edge they take in its tail.", "The rest of the states lies in shells that aren't named, such as most elements' outer s, or in no orbital, as between the atoms. Most metals' empty p shells aren't projected on, so their neighbours' counts and shares take in part of that weight.", "The remaining notes are on the crystal's structure and ground state.", "The measured crystal that matches it was made under high pressure, and may be only metastable at normal pressure.", "A real form can lie above another if it is made at high pressure or temperature. DFT can also misrank two forms, as r²SCAN puts rutile above anatase, and hcp Co above bcc."], "structure": {"cell": {"a": 5.75}, "sites": [["Ni", "4a", 0, 0, 0], ["As", "8c", 0.3781, 0.3781, 0.3781]], "relaxed_in": "r²SCAN", "starting_structure": "a measured one from the Crystallography Open Database"}, "values": {"filled_shells": {"Ni 3d": {"electrons_per_atom": 8.7, "centre_eV": -2.58, "lower_mark_eV": -4.1, "upper_mark_eV": -1.6}, "As 4s": {"electrons_per_atom": 1.7, "centre_eV": -10.94, "lower_mark_eV": -13.5, "upper_mark_eV": -5.6}, "As 4p": {"electrons_per_atom": 3.4, "centre_eV": -3.52, "lower_mark_eV": -7.8, "upper_mark_eV": -0.8}}, "states_at_the_fermi_level_per_eV_per_atom": 0.22, "mean_states_per_eV_per_atom_in_ranges_from_the_fermi_level": {"−1.5 to 0 eV": 0.47, "−0.3 to 0 eV": 0.25, "0 to 0.3 eV": 0.15, "0 to 1.5 eV": 0.33}, "shares_at_the_fermi_level_percent": {"As 4p": 63, "Ni 3d": 25, "As 4s": 6, "the rest": 5}, "states_at_the_fermi_level_per_eV_per_atom_of_its_element": {"Ni 3d": 0.16, "As 4s": 0.021, "As 4p": 0.21}}, "ground_state": {"method": "r²SCAN", "program": "our DFT code", "energy_above_hull_meV_per_atom": 18, "magnetic_order": "none"}, "notes_on_the_results": {"notes": ["Within 1.5 eV of the Fermi level the density of states, per eV and atom and averaged over about 0.1 eV, is highest (0.94) at the lower end of that range. Within 1.5 eV of the Fermi level it is lowest (0.15) at +0.15 eV.", "The remaining notes are on the crystal's structure and ground state.", "The crystal lies 18 meV per atom above another structure of this formula, a measured one (COD 9012572) in space group Pnnm."]}, "run_times": {"this_property": ["Our DFT code, r²SCAN single point with density of states (12 atoms, 6×6×6 k-mesh, 12×12×12 k-mesh for the density of states): 15 s on 16 vCPUs (AMD EPYC)."]}}